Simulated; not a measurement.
{"formula": "YNiPb", "space_group": "Pnma", "property": "plasma frequency and Fermi velocity", "method": {"name": "r²SCAN", "program": "The DFT code and BoltzTraP2 26.3.1", "known_error": "In our tests on 28 metals, its plasma frequencies missed the measured ones by 13% in the median and were mostly too high, most of all in the magnets Fe and FeSn, at 1.7 and 2.6 times the measured."}, "notes": ["BoltzTraP2 interpolated the bands from 2484 irreducible k-points. The sums over the Fermi surface are at 300 K, without spin–orbit coupling. The plasma frequency is Drude's, unscreened. All electrons are taken to have one mean free path λ, which isn't calculated. Correlations that make electrons heavier are left out."], "caution": "The crystal's structure or ground state is in some doubt; see the notes after the results.", "structure": {"cell": {"a": 7.201, "b": 4.528, "c": 7.762}, "sites": [["Y", "4c", 0.0123, 0.25, 0.2052], ["Ni", "4c", 0.2966, 0.25, 0.9172], ["Pb", "4c", 0.1934, 0.25, 0.588]], "relaxed_in": "r²SCAN", "starting_structure": "a calculated one from the Open Quantum Materials Database"}, "values": {"plasma_frequency_eV": 3.51, "rms_fermi_velocity_1e5_m_per_s": 4.49, "resistivity_times_mean_free_path_1e-16_ohm_m2": 18.8, "lowest_plasma_frequency_eV": 3.12, "highest_plasma_frequency_eV": 4.06, "resistivity_times_mean_free_path_along_best_axis_1e-16_ohm_m2": 14.0, "resistivity_times_mean_free_path_along_worst_axis_1e-16_ohm_m2": 27.0}, "ground_state": {"method": "r²SCAN", "program": "dft", "energy_above_hull_meV_per_atom": 0, "magnetic_order": "none"}, "notes_on_the_results": {"notes": ["The plasma frequency is 4.06 eV along b, 3.30 along a and 3.12 along c, with a root mean square of 3.51. On their own k-mesh, these sums have 0.50 states per eV and atom at the Fermi level.", "The resistivity times λ is 14.0 × 10⁻¹⁶ Ω m² along b, 19.8 along a and 27.0 along c, with a harmonic mean of 18.8.", "The remaining notes are on the crystal's structure and ground state.", "Learned potentials relaxed some other structures of this formula and put them higher, and DFT didn't calculate them, so one may still be lower."]}, "run_times": {"this_property": ["r²SCAN single point with band energies, 10 runs (12 atoms, 200 k-points): from 13 s (bands at 63 k-points) to 54 s (bands at 1,242 k-points) on 16 vCPUs (AMD EPYC), summing to 4.9 min.", "BoltzTraP2, band interpolation and Boltzmann transport, 5 runs (12 atoms, 6 bands): from 2 s (63 irreducible k-points) to 40 s (2,484 irreducible k-points) on 4 vCPUs (AMD EPYC), summing to 54 s.", "Together these used 81 vCPU-minutes."]}}